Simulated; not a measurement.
{"material": "amorphous In₀.₇Er₀.₃O₁.₅ on GaN", "family": "amorphous insulators on GaN and silicon carbide", "design": {"channel": "GaN", "host": "In", "guest": "Er", "share": 0.3, "nitrogen": 0}, "what": "one cell of amorphous In₀.₇Er₀.₃O₁.₅", "formula": "Er13In31O66", "method": "Quenched from the melt with the learned potential PET-MAD, which also gave the vibrations, and relaxed with its cell in r²SCAN (our DFT code). The gap with vibrations is from one snapshot, so its difference from the gap at rest is noisy. A gap is at Γ. It passes over one filled level for every 20 anions, and up to as many empty ones that are spread over fewer than ten atoms. The optical permittivity is from r²SCAN in VASP.", "check_against_measurements": {"summary": "Barriers for holes were compared with 18 photoemission values from three groups, mostly of simple oxides on GaN. A change of insulator within one group's values was 0.63 eV off, against 1.03 eV for predicting no change, but among the metal oxides alone it was hardly better than predicting no change. Barriers for electrons failed the same check (1.6 eV off, no better than no change), and oxynitrides, the interface's own dipole and the other properties are unchecked.", "properties": {"barrier for holes": {"bar": "missed, with an error in a change of 0.63 eV, where 0.5 was allowed and predicting no change gives 1.03", "least_change_taken_as_resolved": "0.65 eV"}}, "failed": {"barrier for electrons": "an error in a change of 1.63 eV, against a bar of 0.50 and 1.60 for predicting no change"}}, "known_limit": "Against 12 measured cases on GaN and SiC, ten of this method's conduction edges were within about 0.8 eV, as often high as low. MgO's was about 3 eV too low, and that of an oxide of Al and Ti 1.5 eV too high. So a change in the barrier for electrons between insulators was no better than predicting none. Where our DFT code holds a lanthanide's 4f shell in the core, it uses pslibrary's PAW files with an added f projector. That projector was set by agreement with VASP, so a repeat in VASP isn't wholly independent.", "caveats": ["The learned potential treated Er as Y. DFT has Er with its 4f shell in the core, so the edges leave out any 4f levels.", "By our own rule, a cell is partly crystallised if its cations' strongest Bragg peak is over half a perfect crystal's. Glassy ones have 0.15 to 0.4 of it, and some lie between.", "The hybrid's gaps of these glasses can miss those of real films by about 2 eV either way. Silica's is 9.9 eV against a measured 8.9 (Afanas'ev and Stesmans, 2000), and MgO's barriers on GaN are 2.3 eV for holes and 0.1 for electrons, against a measured 1.2 and 2.8 (Supardan and colleagues, 2019)."], "quench_ps": 13.8, "partly_crystallised": false, "density_g_cm3": 7.185, "optical_permittivity_zz": 4.077, "gap_ev": {"r2scan": 1.929, "hse06": 2.898, "dielectric_dependent_pbe0": 3.582, "dielectric_dependent_pbe0_with_vibrations": 3.379}, "cations": {"Er": {"anions_around": 6.538, "median_bond_angstrom": 2.271}, "In": {"anions_around": 5.226, "median_bond_angstrom": 2.147}}, "largest_force_left_ev_angstrom": 0.042, "structure_from_learned_potential": {"lattice_angstrom": [[11.742, 0.0, 0.0], [0.0, 11.742, 0.0], [0.0, 0.0, 11.742]], "sites_fractional": [["Er", 0.601, 0.2288, 0.0922], ["O", 0.5004, 0.5955, 0.6414], ["O", 0.8472, 0.1951, 0.4552], ["In", 0.834, 0.0336, 0.5225], ["O", 0.2406, 0.9496, 0.986], ["In", 0.0961, 0.8656, 0.0356], ["O", 0.1511, 0.7063, 0.9732], ["O", 0.9259, 0.8703, 0.0242], ["In", 0.8911, 0.1786, 0.2864], ["O", 0.4841, 0.005, 0.8161], ["O", 0.9591, 0.3898, 0.9778], ["O", 0.1851, 0.0902, 0.5781], ["O", 0.3929, 0.707, 0.4317], ["In", 0.3198, 0.9297, 0.8223], ["O", 0.3685, 0.3429, 0.8013], ["In", 0.4568, 0.1868, 0.84], ["In", 0.33, 0.6918, 0.9966], ["In", 0.0491, 0.5493, 0.012], ["In", 0.5614, 0.789, 0.4609], ["O", 0.4772, 0.0535, 0.4604], ["In", 0.7739, 0.1791, 0.8136], ["O", 0.1915, 0.43, 0.1078], ["O", 0.1113, 0.3001, 0.6542], ["In", 0.874, 0.0404, 0.0703], ["O", 0.3911, 0.2395, 0.0097], ["In", 0.8376, 0.3951, 0.1199], ["O", 0.7911, 0.2082, 0.1346], ["Er", 0.2775, 0.7848, 0.3004], ["O", 0.8979, 0.6267, 0.9347], ["In", 0.2841, 0.4018, 0.9477], ["O", 0.7019, 0.9049, 0.5397], ["O", 0.6449, 0.6357, 0.4114], ["In", 0.4705, 0.4277, 0.6881], ["In", 0.0739, 0.2857, 0.0856], ["In", 0.0584, 0.521, 0.296], ["O", 0.7571, 0.6571, 0.6704], ["Er", 0.118, 0.6571, 0.7607], ["Er", 0.7896, 0.5001, 0.8304], ["O", 0.6417, 0.6033, 0.8885], ["O", 0.8604, 0.3167, 0.7552], ["O", 0.7125, 0.4018, 0.9925], ["O", 0.8585, 0.0059, 0.2427], ["Er", 0.6243, 0.9732, 0.9382], ["O", 0.229, 0.6179, 0.6198], ["O", 0.0453, 0.0907, 0.0747], ["In", 0.5656, 0.7722, 0.1671], ["Er", 0.3481, 0.3174, 0.209], ["O", 0.5157, 0.3916, 0.1424], ["O", 0.6606, 0.8128, 0.0272], ["O", 0.4784, 0.8384, 0.6169], ["Er", 0.7588, 0.3114, 0.5746], ["Er", 0.458, 0.2595, 0.461], ["O", 0.8217, 0.4753, 0.5178], ["In", 0.9355, 0.8523, 0.2992], ["O", 0.1531, 0.5016, 0.8682], ["O", 0.4083, 0.4306, 0.3482], ["Er", 0.2876, 0.5257, 0.4593], ["O", 0.9733, 0.5268, 0.7295], ["O", 0.2856, 0.1082, 0.8126], ["O", 0.9481, 0.5558, 0.1617], ["O", 0.3869, 0.7603, 0.145], ["In", 0.7989, 0.6016, 0.3131], ["In", 0.4901, 0.0329, 0.268], ["O", 0.9475, 0.9058, 0.4628], ["O", 0.7148, 0.1308, 0.6483], ["O", 0.6194, 0.1809, 0.9055], ["In", 0.5741, 0.4708, 0.3012], ["O", 0.8088, 0.7539, 0.223], ["In", 0.1472, 0.0487, 0.2301], ["Er", 0.1132, 0.2502, 0.4698], ["O", 0.1497, 0.2705, 0.9199], ["O", 0.2208, 0.1904, 0.154], ["O", 0.9513, 0.6422, 0.3964], ["O", 0.2843, 0.2145, 0.3955], ["O", 0.1024, 0.8687, 0.2183], ["In", 0.0374, 0.3663, 0.7984], ["O", 0.5522, 0.8717, 0.3071], ["Er", 0.5617, 0.0133, 0.6362], ["Er", 0.8195, 0.8374, 0.6849], ["O", 0.7998, 0.0417, 0.9146], ["In", 0.2705, 0.2304, 0.679], ["O", 0.2003, 0.6231, 0.3112], ["In", 0.9278, 0.603, 0.5732], ["O", 0.3474, 0.374, 0.5702], ["O", 0.993, 0.7519, 0.6531], ["O", 0.2186, 0.8728, 0.4764], ["O", 0.6683, 0.8735, 0.7795], ["In", 0.0804, 0.9225, 0.5937], ["O", 0.4016, 0.5358, 0.967], ["O", 0.9762, 0.3288, 0.2283], ["In", 0.8164, 0.7318, 0.0448], ["O", 0.0507, 0.1203, 0.3533], ["O", 0.4995, 0.2094, 0.2682], ["O", 0.6121, 0.6047, 0.1736], ["O", 0.9306, 0.9922, 0.669], ["In", 0.2402, 0.1286, 0.9847], ["O", 0.2041, 0.8461, 0.7168], ["O", 0.3114, 0.9841, 0.2808], ["Er", 0.561, 0.7211, 0.774], ["O", 0.4004, 0.7727, 0.8583], ["O", 0.6043, 0.3807, 0.476], ["In", 0.3177, 0.7656, 0.5888], ["O", 0.1312, 0.4252, 0.4202], ["O", 0.6497, 0.4133, 0.7062], ["O", 0.5616, 0.0401, 0.1041], ["In", 0.5722, 0.5129, 0.023], ["O", 0.7485, 0.439, 0.27], ["In", 0.6582, 0.5444, 0.5653], ["In", 0.2985, 0.0369, 0.4553], ["O", 0.4577, 0.1855, 0.6514]]}, "structure_after_r2scan": {"lattice_angstrom": [[11.349, -0.121, 0.156], [-0.121, 11.767, 0.018], [0.156, 0.018, 11.754]], "sites_fractional": [["Er", 0.5975, 0.2329, 0.0782], ["O", 0.4989, 0.5931, 0.6416], ["O", 0.8784, 0.2152, 0.4639], ["In", 0.8366, 0.0468, 0.5095], ["O", 0.2365, 0.952, 0.9886], ["In", 0.0955, 0.8526, 0.0445], ["O", 0.1603, 0.7019, 0.9774], ["O", 0.9221, 0.869, 0.0462], ["In", 0.9016, 0.177, 0.2859], ["O", 0.4923, 0.0095, 0.8011], ["O", 0.9538, 0.3901, 0.9812], ["O", 0.1792, 0.0889, 0.5791], ["O", 0.3882, 0.7013, 0.4369], ["In", 0.3259, 0.9278, 0.8224], ["O", 0.377, 0.3391, 0.7977], ["In", 0.4764, 0.1891, 0.8271], ["In", 0.3438, 0.6979, 0.0007], ["In", 0.0569, 0.5442, 0.0197], ["In", 0.5614, 0.7862, 0.4642], ["O", 0.4724, 0.0628, 0.453], ["In", 0.8109, 0.1353, 0.79], ["O", 0.1952, 0.4282, 0.1025], ["O", 0.1058, 0.2911, 0.6551], ["In", 0.8404, 0.0288, 0.0933], ["O", 0.4075, 0.2337, 0.0012], ["In", 0.832, 0.3899, 0.1298], ["O", 0.781, 0.2093, 0.1496], ["Er", 0.2795, 0.7814, 0.3064], ["O", 0.9197, 0.6278, 0.9312], ["In", 0.2918, 0.4035, 0.942], ["O", 0.6945, 0.9167, 0.5268], ["O", 0.634, 0.6319, 0.3985], ["In", 0.4801, 0.4189, 0.6739], ["In", 0.0693, 0.2807, 0.0824], ["In", 0.0553, 0.5156, 0.3012], ["O", 0.7463, 0.6777, 0.6355], ["Er", 0.1024, 0.6569, 0.772], ["Er", 0.7988, 0.4803, 0.8441], ["O", 0.6715, 0.6142, 0.8923], ["O", 0.8648, 0.3026, 0.7604], ["O", 0.7071, 0.3962, 0.9985], ["O", 0.8378, 0.0034, 0.2736], ["Er", 0.6246, 0.9705, 0.9272], ["O", 0.2099, 0.6176, 0.6223], ["O", 0.0094, 0.1057, 0.1123], ["In", 0.5814, 0.7794, 0.1757], ["Er", 0.3423, 0.3136, 0.2139], ["O", 0.499, 0.3983, 0.132], ["O", 0.6619, 0.8215, 0.0252], ["O", 0.477, 0.8383, 0.6202], ["Er", 0.7666, 0.3174, 0.5899], ["Er", 0.4549, 0.2622, 0.4552], ["O", 0.8285, 0.4772, 0.5103], ["In", 0.9269, 0.8466, 0.3125], ["O", 0.1545, 0.499, 0.8647], ["O", 0.4046, 0.4281, 0.3527], ["Er", 0.2803, 0.5231, 0.4688], ["O", 0.9639, 0.5246, 0.7272], ["O", 0.2888, 0.1037, 0.8077], ["O", 0.9428, 0.5546, 0.1679], ["O", 0.3929, 0.7558, 0.154], ["In", 0.7991, 0.6027, 0.3047], ["In", 0.4964, 0.0363, 0.2641], ["O", 0.9382, 0.901, 0.4812], ["O", 0.7134, 0.1333, 0.6337], ["O", 0.6399, 0.1717, 0.8955], ["In", 0.5591, 0.4878, 0.2823], ["O", 0.7947, 0.7573, 0.2199], ["In", 0.1444, 0.0435, 0.2254], ["Er", 0.0974, 0.2493, 0.4751], ["O", 0.1514, 0.2668, 0.9185], ["O", 0.221, 0.1859, 0.1452], ["O", 0.9481, 0.6594, 0.393], ["O", 0.2756, 0.2202, 0.3888], ["O", 0.1001, 0.8621, 0.2264], ["In", 0.0405, 0.3656, 0.7978], ["O", 0.5416, 0.8729, 0.3136], ["Er", 0.5547, 0.0189, 0.6197], ["Er", 0.8161, 0.8457, 0.6574], ["O", 0.809, 0.0256, 0.9233], ["In", 0.2696, 0.226, 0.6782], ["O", 0.2032, 0.6166, 0.3143], ["In", 0.9299, 0.6102, 0.5709], ["O", 0.3392, 0.3714, 0.5682], ["O", 0.9885, 0.7584, 0.6624], ["O", 0.2169, 0.8721, 0.4794], ["O", 0.6789, 0.8681, 0.7772], ["In", 0.0803, 0.9268, 0.6041], ["O", 0.4079, 0.5451, 0.9444], ["O", 0.9824, 0.3349, 0.2341], ["In", 0.8105, 0.7265, 0.028], ["O", 0.0548, 0.1056, 0.3625], ["O", 0.4966, 0.2138, 0.2601], ["O", 0.6158, 0.6096, 0.1572], ["O", 0.9187, 0.0148, 0.6757], ["In", 0.2533, 0.1304, 0.9785], ["O", 0.2015, 0.8436, 0.7264], ["O", 0.3115, 0.9817, 0.2748], ["Er", 0.5738, 0.7146, 0.7695], ["O", 0.4248, 0.7865, 0.8692], ["O", 0.5981, 0.3734, 0.5102], ["In", 0.3109, 0.7631, 0.5922], ["O", 0.1176, 0.4269, 0.4346], ["O", 0.665, 0.428, 0.7178], ["O", 0.5814, 0.0419, 0.1024], ["In", 0.5721, 0.5164, 0.0123], ["O", 0.7349, 0.4401, 0.2744], ["In", 0.66, 0.5442, 0.5539], ["In", 0.2867, 0.0413, 0.4442], ["O", 0.4592, 0.1891, 0.6413]]}, "run_times": ["r²SCAN and HSE06 on the channel's crystal in our DFT code (4 atoms): 11 s on 16 vCPUs (Intel Xeon).", "melt, quench and vibrations of the glass with PET-MAD, 6 runs (110 atoms): 1,863 to 2,086 s each on 4 vCPUs (AMD EPYC).", "r²SCAN relaxation of the glass in our DFT code, 6 runs (110 atoms): 272 to 1,212 s each on 16 vCPUs (Intel Xeon).", "levels of the glass in our DFT code, once with HSE06 and twice with dielectric-dependent PBE0, 6 runs (110 atoms): 610 to 817 s each on 16 vCPUs (Intel Xeon).", "melt and quench of the insulator on the channel with PET-MAD, 10 runs (292 atoms): 490 to 2,083 s each on 16 vCPUs (AMD EPYC, Intel Xeon).", "r²SCAN relaxation of the stack in our DFT code, 10 runs (382 atoms): 544 to 1,823 s each on 16 vCPUs (Intel Xeon)."]}